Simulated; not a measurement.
{"formula": "AlB", "space_group": "R3m", "property": "band gap", "method": {"name": "HSE06, without phonons or spin–orbit coupling", "program": "dft", "known_error": "In our tests HSE06 closed several narrow gaps, of up to 0.3 eV, and an optical one of 0.75 eV. A zero can also be false where the real crystal has a lower symmetry."}, "values": {"band_gap_eV": 0.0}, "structure": {"cell": {"a": 2.997, "c": 17.12}, "sites": [["Al", "3a", 0, 0, 0], ["Al", "3a", 0, 0, 0.4617], ["B", "3a", 0, 0, 0.2232], ["B", "3a", 0, 0, 0.8769]], "relaxed_in": "r²SCAN", "starting_structure": "a calculated one from the Alexandria database"}, "ground_state": {"method": "r²SCAN", "program": "dft", "energy_above_hull_meV_per_atom": 97, "band_gap_eV": 0.0, "magnetic_order": "none"}, "notes_on_the_results": {"notes": ["The remaining notes are on the crystal's structure and ground state.", "The crystal's relaxation began in space group Cm with 4 atoms in the primitive cell, and ended within 0.03 Å of the higher symmetry of space group R3m."]}, "run_times": {"this_property": ["HSE06 single point with band energies (4 atoms, 432 k-points, bands at 8 k-points): 50 s on 16 vCPUs (AMD EPYC)."]}}